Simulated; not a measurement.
{"material": "amorphous Hf₅₁Y₂₈Al₂₁ oxynitride with 47% N", "nominal_atomic_percent": {"Al": 8.67, "Hf": 21.07, "N": 27.59, "O": 31.11, "Y": 11.57}, "how_its_cells_were_made": "The learned potential PET-MAD-S 1.6 cooled 6 melts of about 100 atoms (starting temperature 4400 to 4500 K) at 98 to 99 K/ps, with its pressure corrected to DFT's, to 45% of their starting temperature, and then to 300 K in a few ps. VASP, in r²SCAN+rVV10 without spin, then relaxed each glass's atoms and volume at 0 K. Springs kept the hot anions from pairing. So fast a quench leaves more disorder than a real glass has, and the composition may really crystallise or unmix.", "cell": "Number 6 of 6. One cell's values scatter about the glass's.", "atoms_in_the_cell": {"Al": 8, "Hf": 21, "N": 27, "O": 30, "Y": 11}, "structure": {"method": "A learned potential's quench, last relaxed in r²SCAN+rVV10 by our DFT code.", "cubic_cell_side_angstrom": 10.925, "positions_angstrom": {"Al": [[4.96, 5.02, 2.16], [10.83, 1.96, 2.09], [8.91, 8.05, 10.61], [3.59, 2.94, 7.14], [7.36, 0.72, 4.28], [8.83, 8.87, 4.72], [0.53, 4.62, 3.39], [7.58, 6.14, 5.65]], "Hf": [[7.17, 5.52, 0.18], [10.83, 10.03, 8.21], [6.46, 10.12, 9.88], [3.01, 8.38, 3.78], [9.98, 7.03, 2.57], [0.74, 7.64, 9.85], [8.47, 8.08, 7.7], [3.42, 5.56, 5.0], [9.12, 1.86, 10.48], [2.57, 6.36, 1.43], [4.22, 0.22, 4.85], [0.48, 2.03, 7.62], [2.07, 0.01, 2.17], [9.18, 5.02, 8.57], [3.36, 9.13, 10.79], [10.3, 4.62, 0.6], [8.93, 10.39, 2.04], [5.04, 5.75, 7.95], [2.91, 0.05, 8.33], [6.65, 3.1, 9.07], [3.21, 2.89, 3.57]], "N": [[0.7, 5.72, 1.89], [9.85, 9.31, 6.5], [1.71, 9.58, 9.31], [9.03, 6.13, 6.86], [7.95, 6.75, 9.6], [2.7, 7.1, 10.46], [8.52, 1.39, 1.45], [8.42, 3.83, 10.4], [2.54, 8.83, 1.77], [4.76, 9.15, 4.26], [10.92, 0.07, 2.39], [7.02, 1.17, 9.78], [1.79, 2.13, 2.31], [3.76, 2.2, 5.44], [2.43, 2.25, 8.48], [7.47, 7.96, 5.55], [0.03, 2.65, 0.22], [10.18, 3.34, 3.1], [10.84, 5.59, 9.87], [3.42, 4.84, 7.1], [3.82, 6.58, 3.1], [9.89, 8.56, 9.17], [8.0, 3.43, 7.65], [2.02, 4.35, 4.38], [8.72, 5.68, 1.6], [7.16, 9.65, 8.07], [9.96, 0.94, 8.64]], "O": [[4.8, 4.27, 3.82], [10.84, 1.93, 5.74], [3.43, 4.43, 1.3], [10.89, 4.02, 7.56], [2.26, 10.4, 4.21], [5.89, 6.4, 1.47], [8.86, 10.62, 4.24], [8.12, 1.96, 5.42], [6.87, 10.62, 2.77], [5.98, 5.54, 6.23], [8.37, 8.38, 2.89], [5.71, 4.83, 9.64], [1.08, 7.01, 7.91], [3.82, 10.38, 6.68], [4.51, 10.3, 9.33], [6.22, 0.26, 5.59], [4.82, 7.6, 7.95], [7.75, 4.7, 4.6], [8.05, 9.49, 0.29], [10.33, 7.98, 0.78], [4.12, 0.98, 2.86], [5.29, 2.78, 7.64], [6.14, 3.79, 1.36], [2.32, 7.23, 5.32], [1.25, 0.16, 7.01], [10.42, 5.76, 4.33], [5.31, 9.34, 0.61], [10.56, 8.42, 4.13], [6.54, 2.15, 3.52], [2.84, 0.41, 0.29]], "Y": [[9.57, 3.73, 5.55], [8.02, 3.62, 2.66], [7.97, 0.77, 7.32], [5.59, 8.97, 6.47], [0.17, 7.15, 5.92], [6.07, 8.44, 2.54], [6.18, 3.24, 5.53], [6.0, 1.31, 1.6], [2.3, 2.54, 0.21], [1.67, 5.08, 8.5], [0.15, 10.82, 4.9]]}}, "density": {"method": "The volume that VASP's r²SCAN+rVV10 gave after the learned potential's quench.", "known_error": "It was 4% from the measured density (root mean square) in 45 oxide glasses and dense films.", "g_per_cm3": 7.39}, "thermal_conductivity": {"method": "Calculated by the harmonic theory of Allen and Feldman, in r²SCAN+rVV10 without spin, by our plane-wave PAW DFT code. That relaxed the cell's atoms again at its volume, to 0.003 eV/Å, and found its force constants by perturbation theory, at 500 eV and Γ. They were interpolated to 4×4×4 wavevectors, with the long-ranged forces of the Born charges. A mode's diffusivity sums its couplings to the others by the heat flux, and we gave that sum's delta function a Gaussian's standard deviation of 1.2 meV, which is four spacings of the lower half of the modes. The modes have Bose–Einstein statistics, and the structure is frozen at every temperature. Anharmonicity, the long free paths of sound waves, any electrons' heat and a film's interfaces are left out.", "known_error": "It usually reads low, and it failed its check on films. For about 55 bulk oxide glasses at room temperature, it gave a median 0.8 of the measured value, and 0.65 to 1.1 for eight in ten. About a quarter of those were measured as diffusivities, which we multiplied by our own heat capacities. For 19 oxide and nitride films the median was 0.8 too, but that range was 0.5 to 1.6, and it predicted the changes between one laboratory's films no better than assuming none. In–Zn and In–Ga–Zn oxides read 0.45 to 0.75, and no oxide of Hf or Zr could be checked. Other temperatures are nearly unchecked, and the cold values can be much lower still, as Si₃N₄'s was at 100 K.", "at_300_k_w_per_m_k": 0.746, "along_x_y_and_z_at_300_k_w_per_m_k": [0.686, 0.814, 0.739], "by_temperature_w_per_m_k": {"100 K": 0.367, "150 K": 0.502, "200 K": 0.608, "250 K": 0.688, "300 K": 0.746, "400 K": 0.821, "500 K": 0.862, "600 K": 0.888}}, "dielectric_response": {"method": "Perturbation theory in r²SCAN+rVV10 by our DFT code, on a shifted 2×2×2 mesh, with the ions' part from the harmonic modes at Γ. One soft mode can dominate that part in a cell.", "known_error": "These weren't themselves checked against measurements. In 356 oxide cells both constants were a median 2% above those of a method in VASP, whose static constant erred by about 25% against measured oxides. That one was 1.6 to 1.8 times too high for five of nine films with much La or Zr, and only 0.4 to 0.6 of the four highest measured constants, those of Nb₂O₅, SrTa₂O₆, LaLuO₃ and a bismuth borate.", "electronic_dielectric_constant": 5.18, "static_dielectric_constant": 20.4, "mean_born_charges_e": {"Al": 2.75, "Hf": 4.48, "N": -3.07, "O": -2.54, "Y": 3.9}}, "run_times": ["r²SCAN+rVV10 relaxation, perturbation theory with a field and Allen–Feldman sums in our DFT code (97 atoms): 786 s on 16 vCPUs (AMD EPYC)."]}